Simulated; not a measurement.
{"step": "SiI3N(CH3)2* → N(CH3)2* + SiI3*", "face": "Mo₃Si(110)", "about": "Part of a network of reactions for the thermal atomic layer deposition of Mo3Si on itself. The slab was cut from the crystal at rev-vdW-DF2's lattice (a = 4.891 Å), and is 6.7 Å thick, with its lowest 44% of atoms held and Si outermost. In rev-vdW-DF2 it had the lowest surface energy of 15 endings of 5 low-index faces that aren't polar, each in its smallest cell, at chemical potentials midway between those of the film's equilibria with its two neighbouring solids. In rev-vdW-DF2's tests of this slab with Cl, CO and an adatom, a finer k-mesh than the energies' moved an energy of adsorption by up to 0.008 eV (0.5%), a wider cell (where the site was the same) by 0.005 eV (0.3%), and more held layers by 0.05 eV (3.1%), where the percentages are of those energies' mean size.", "method": "Plane-wave PAW DFT in our DFT code. rev-vdW-DF2 made the structures and vibrations, from starts that learned potentials proposed, and r²SCAN+rVV10, optB88-vdW and RPBE are single points on those structures. optB88-vdW is close kin to rev-vdW-DF2, so their agreement shows little, and RPBE has no dispersion, so it binds large fragments too weakly. A star marks what is adsorbed. Each fragment is alone in its cell on a clean face, where a film that grows is crowded and rough. Energies are electronic, with no zero-point energy unless they say so. The slab is Mo48Si24, with its lowest 32 atoms held, in a cell of 1.35 nm² by 25 Å, with a dipole correction. Its k-mesh is 2×2 shifted for structures and 3×3 shifted for energies, which are extrapolated from a Gaussian smearing of 0.2 eV. Each energy had a search for lower electronic states. rev-vdW-DF2's also tested for a magnet, and the other methods have spin only where it found one. Wavenumbers are with the slab held still, so by the reduced mass the stretch of a bond to one of its atoms is too low, by up to about half where that atom is much the lighter. Reactants and products are each at their lowest found, and apart, from runs that aren't among those timed here. For a metal complex that any cycle doses, a whole silane, H2, O2, O3 and N2O, that is only among the forms in which it lands from the gas. Free molecules and solids were relaxed in rev-vdW-DF2 too, in cells and meshes of their own, and each method has one cutoff for them and the slab. Atoms count as bonded within 1.22 times the sum of their covalent radii plus 0.1 Å, and hollows of different stacking aren't told apart.", "search": "The learned potential PET-MAD began 18 scans and 40 guesses with the bonds half made, and refined the lowest, which it also tried at 24 other places. Another learned potential climbed from 32 copies of the lowest tops. DFT tried 1 of the lowest paths, and a lower one may exist. Moves between sites and conformers are taken to be faster than the step. One calculator jumped between all these structures, which is the likely cause of any warning on its trajectory's energy.", "known_errors": ["Against 15 barriers of small molecules on Ru, Rh, Ir and NiAl, derived from measurements (three are those of functionals that match molecular beams, one of them RPBE), the mean absolute error was 0.41 eV (46% of the mean size) in rev-vdW-DF2, 0.50 (55%) in r²SCAN+rVV10, 0.35 (39%) in optB88-vdW and 0.16 (18%) in RPBE. On average rev-vdW-DF2 put the 7 from the gas 0.56 eV (77%) too low, the 5 splittings on the surface 0.29 eV (31%) too low and the 3 recombinations 0.28 eV (22%) too high. In rev-vdW-DF2, 29 differences between them of over 0.2 eV (0.87 on average) were 58% off, and 86% had the right sign. So rev-vdW-DF2 missed our pass mark (0.2 eV and 25%, with differences under 50% off and 85% right in sign). RPBE met it. Trends between faces are barely tested. No measured case had a halogen, a precursor or a large ligand, or was on Mo or a silicide.", "A random 162 steps were searched again on PET-MAD alone, about three times as hard and from another seed. In rev-vdW-DF2 its top was over 0.1 eV lower (about 14% of a typical barrier) in 24, and that much higher in 11. Only 10 of the lower ones were converged saddles that lead to the products, and those were at most 0.5 eV lower.", "As a test of the program alone, VASP made r²SCAN+rVV10 single points on the same structures for 1099 steps of smaller fragments without spin. Its barriers differed from our DFT code's by a mean 0.004 eV (0.6% of their mean size), and by at most 0.03."], "outcome": "The top is a saddle that was converged on DFT's forces, with a negative curvature along its mode. DFT relaxations from its two sides gave the structures before and after it. Those could stop at 0.05 eV/Å, so either may be a shelf and no true minimum.", "top_above_the_reactants_eV": {"rev-vdW-DF2": 0.33, "r²SCAN+rVV10": 0.4, "optB88-vdW": 0.3, "RPBE": 0.24, "range": "0.16 eV, 50% of their mean size (0.10 eV without RPBE)"}, "top_above_the_free_molecule_eV": {"rev-vdW-DF2": -1.23, "r²SCAN+rVV10": -1.0, "optB88-vdW": -1.27, "RPBE": 0.61, "range": "1.88 eV, 183% of their mean size (0.27 eV without RPBE)", "signs": "differ, but only by RPBE's"}, "reaction_energy_eV": {"rev-vdW-DF2": -1.15, "r²SCAN+rVV10": -1.19, "optB88-vdW": -1.13, "RPBE": -1.32, "range": "0.19 eV, 16% of their mean size (0.06 eV without RPBE)", "signs": "agree"}, "rates": {"about": "By transition-state theory, at kT/h over the highest in free energy of the top and the two sides, with no tunnelling, diffusion or count of equivalent paths. Where two fragments meet, a constant is per site, and is to be multiplied by both coverages. The adsorbate's atoms vibrate harmonically on a rigid slab, with imaginary modes and those under 50 cm⁻¹ raised to that, which understates the entropy of what is loosely bound.", "°C": [200, 300, 400], "forward": {"rev-vdW-DF2_zero_point_change_to_the_top_eV": -0.04, "rev-vdW-DF2_prefactor_over_the_top_at_300_°C_per_s": "9.5e+12", "log10_rate_constant_per_s": {"rev-vdW-DF2": [9.8, 10.4, 10.8], "r²SCAN+rVV10": [9.1, 9.8, 10.3], "optB88-vdW": [10.1, 10.7, 11.0], "RPBE": [10.8, 11.2, 11.5], "range": [1.7, 1.4, 1.2], "range_without_RPBE": [1.0, 0.9, 0.7]}}, "backward": {"rev-vdW-DF2_zero_point_change_to_the_top_eV": -0.01, "rev-vdW-DF2_prefactor_over_the_top_at_300_°C_per_s": "3.6e+12", "log10_rate_constant_per_s": {"rev-vdW-DF2": [-3.2, -0.4, 1.5], "r²SCAN+rVV10": [-4.3, -1.3, 0.8], "optB88-vdW": [-2.6, 0.0, 1.9], "RPBE": [-3.9, -1.0, 1.0], "range": [1.7, 1.3, 1.1], "range_without_RPBE": [1.7, 1.3, 1.1]}}, "from_the_gas": {"about": "Of an ideal gas that is trapped at every collision, and then either leaves or takes this step, on 15 sites a nm².", "collisions_per_site_and_s_at_10_Pa": [3800.0, 3400.0, 3200.0], "log10_chance_per_collision": {"rev-vdW-DF2": [0.0, 0.0, 0.0], "r²SCAN+rVV10": [0.0, 0.0, 0.0], "optB88-vdW": [0.0, 0.0, 0.0], "RPBE": [-13.2, -11.9, -11.0], "range": [13.2, 11.9, 11.0], "range_without_RPBE": [0.0, 0.0, 0.0]}}}, "in_rev-vdW-DF2": {"apart": {"SiI3N(CH3)2*": "N to 1 Si; Si to 1 Si; I to 1 Mo; I to 1 Mo and 1 Si", "N(CH3)2*": "N to 1 Mo and 1 Si", "SiI3*": "Si to 1 Mo; I to 1 Mo (×2)"}, "along_the_path": {"before": {"eV_against_the_top_on_the_structures_mesh": -0.32, "parting_N5–Si10_Å": 2.04, "bonded": "N to 1 Si; Si to 1 Si; I to 1 Mo; I to 1 Mo and 1 Si"}, "top": {"eV_against_the_top_on_the_structures_mesh": 0.0, "parting_N5–Si10_Å": 2.85, "bonded": "N to 1 Si; Si to 1 Si; I to 1 Mo; I to 1 Mo and 1 Si"}, "after": {"eV_against_the_top_on_the_structures_mesh": -0.81, "parting_N5–Si10_Å": 4.85, "bonded": "N to 1 Mo and 1 Si; Si to 1 Si; I to 1 Mo (×2)"}}, "at_the_top": {"bonds_to_the_slab_Å": {"N5–Si(s)": [1.83], "Si10–Si(s)": [2.5], "I11–Mo(s)": [2.89], "I13–Si(s)": [2.71], "I13–Mo(s)": [2.98]}, "own_bonds_Å": {"C1–N5": 1.47, "N5–C6": 1.47, "Si10–I11": 2.68, "Si10–I12": 2.56, "Si10–I13": 2.94}, "bader_charge_e": -1.05, "bader_charges_e": {"C1": 0.3, "N5": -1.32, "C6": 0.31, "Si10": 0.67, "I11": -0.33, "I12": -0.43, "I13": -0.31}, "work_function_eV": {"clean": 4.7, "with_it": 4.76}, "d_band_centre_of_the_bonded_atoms_when_clean_eV": -0.28, "largest_move_of_a_slab_atom_Å": 0.21, "wavenumbers_cm-1": "38i 33 39 46 51 59 78 91 98 101 117 161 178 205 223 243 268 279 305 372 499 894 1015 1062 1101 1111 1202 1377 1400 1406 1426 1434 1446 2864 2893 2950 2954 3029 3031", "structure_Å": "C1 0.00 0.00 2.88; H2 1.10 0.03 3.01; H3 -0.45 -0.14 3.88; H4 -0.31 0.97 2.48; N5 -0.39 -1.10 1.99; C6 0.31 -2.32 2.44; H7 -0.01 -2.58 3.46; H8 1.41 -2.16 2.46; H9 0.10 -3.16 1.77; Si10 -3.18 -1.63 2.26; I11 -2.62 -4.25 2.40; I12 -4.34 -1.50 4.54; I13 -3.09 1.30 2.20; Si(s) -0.37 -0.72 0.20; Si(s) -4.37 -2.13 0.12; Mo(s) -2.78 -4.19 -0.49; Mo(s) -1.94 1.25 -0.55; Si(s) -4.36 2.15 -0.04"}}, "notes": ["SiI3N(CH3)2* is taken as it lands from the gas, with no full bond from its Si to the slab. A form with one may be much lower, and may be the one in which it lands on another face.", "In RPBE the reactant lies above the free molecule at this structure, so that method's rates here mean little."], "run_times": ["a search for a fragment's poses with the learned potential PET-MAD (85 atoms): 846 s on 16 vCPUs (AMD EPYC).", "a search for a step's saddles with the learned potential PET-MAD (85 atoms): 2,541 s on 16 vCPUs (AMD EPYC).", "rev-vdW-DF2 search for a saddle and its ends in our DFT code, with the learned potential PET-MAD choosing the steps (85 atoms): 348 s on 16 vCPUs (AMD EPYC).", "rev-vdW-DF2 relaxation of a slab in our DFT code (72 atoms): 31 s on 16 vCPUs (AMD EPYC).", "rev-vdW-DF2 single point on a slab in our DFT code, with a search for lower electronic states, 3 runs (72 to 85 atoms): 15 to 288 s each on 16 vCPUs (AMD EPYC).", "r²SCAN+rVV10 single point on a slab in our DFT code, with a search for lower electronic states, 2 runs (72 to 85 atoms): 108 to 209 s each on 16 vCPUs (AMD EPYC).", "optB88-vdW single point on a slab in our DFT code, with a search for lower electronic states, 2 runs (72 to 85 atoms): 43 to 96 s each on 16 vCPUs (AMD EPYC).", "RPBE single point on a slab in our DFT code, with a search for lower electronic states, 2 runs (72 to 85 atoms): 35 to 156 s each on 16 vCPUs (AMD EPYC, Intel Xeon).", "searches for saddles and their ends with a learned potential, and not DFT (85 atoms): 24 s on one shared H100.", "rev-vdW-DF2 force constants of an adsorbate by finite differences in our DFT code, 3 runs (85 atoms): 346 to 1,028 s each on 16 vCPUs (AMD EPYC, Intel Xeon)."]}